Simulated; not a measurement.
{"material": "amorphous Ti₉₀Si₁₀ oxide", "nominal_atomic_percent": {"O": 66.67, "Si": 3.33, "Ti": 30.0}, "how_its_cells_were_made": "The learned potential PET-MAD-S 1.6 cooled 6 melts of about 100 atoms (starting temperature 2800 to 3300 K) at 62 to 73 K/ps, with its pressure corrected to DFT's, to 45% of their starting temperature, and then to 300 K in a few ps. VASP, in r²SCAN+rVV10 without spin, then relaxed each glass's atoms and volume at 0 K. Springs kept the hot anions from pairing. So fast a quench leaves more disorder than a real glass has, and the composition may really crystallise or unmix.", "cell": "Number 4 of 6. One cell's values scatter about the glass's.", "atoms_in_the_cell": {"O": 66, "Si": 3, "Ti": 30}, "structure": {"method": "A learned potential's quench, last relaxed in r²SCAN+rVV10 by our DFT code.", "cubic_cell_side_angstrom": 10.328, "positions_angstrom": {"O": [[0.15, 1.19, 8.99], [8.8, 6.94, 7.1], [3.13, 8.91, 4.84], [2.19, 0.39, 6.75], [7.01, 5.36, 0.35], [1.83, 10.06, 2.69], [7.6, 2.06, 7.56], [0.22, 4.37, 3.65], [6.12, 2.4, 0.76], [2.64, 2.34, 8.46], [8.74, 2.87, 5.01], [0.7, 8.45, 6.31], [0.4, 8.39, 0.56], [8.58, 4.43, 7.82], [2.89, 3.03, 6.12], [7.28, 9.62, 7.3], [8.1, 3.35, 2.26], [0.94, 2.4, 1.83], [2.05, 8.96, 8.71], [8.4, 2.56, 10.04], [8.76, 1.16, 3.08], [7.2, 0.36, 9.87], [5.73, 7.34, 1.91], [0.62, 3.66, 9.23], [2.1, 6.36, 9.74], [3.5, 6.75, 3.27], [2.39, 5.97, 5.49], [9.67, 6.21, 9.49], [9.42, 9.13, 8.59], [6.08, 3.85, 8.62], [7.86, 8.16, 2.9], [4.64, 5.01, 4.84], [3.69, 7.62, 7.39], [1.12, 7.4, 3.41], [8.34, 8.43, 5.21], [4.52, 6.26, 9.78], [5.19, 1.31, 8.26], [9.0, 6.15, 4.57], [0.74, 1.85, 4.26], [7.48, 8.34, 0.51], [5.56, 2.64, 6.05], [9.44, 0.47, 5.94], [7.02, 5.44, 2.94], [9.86, 9.45, 3.56], [4.52, 9.44, 2.72], [1.69, 5.51, 1.68], [4.65, 10.26, 6.43], [6.0, 5.7, 7.03], [6.51, 0.18, 4.8], [2.0, 0.56, 0.21], [2.97, 8.05, 1.04], [0.27, 2.71, 6.8], [4.69, 4.97, 1.85], [6.87, 0.08, 2.09], [3.78, 1.34, 4.37], [5.63, 3.02, 3.32], [7.31, 4.78, 5.32], [3.02, 3.51, 0.32], [4.87, 9.04, 9.99], [5.94, 7.29, 4.83], [6.8, 7.4, 8.68], [9.62, 0.41, 0.93], [2.64, 3.77, 3.55], [3.37, 4.91, 7.73], [0.65, 5.35, 7.29], [9.39, 6.46, 1.92]], "Si": [[9.98, 1.94, 5.53], [1.19, 3.11, 3.26], [9.56, 5.75, 7.94]], "Ti": [[7.64, 9.04, 9.1], [9.56, 7.57, 3.52], [6.37, 0.69, 6.66], [0.24, 0.55, 2.51], [3.22, 5.23, 0.66], [1.72, 2.3, 10.12], [6.11, 5.82, 9.06], [0.7, 9.84, 9.74], [2.74, 8.53, 2.76], [6.47, 2.08, 9.29], [5.28, 6.24, 3.47], [6.26, 3.9, 1.83], [2.43, 8.92, 6.61], [5.74, 9.06, 1.25], [4.56, 10.11, 4.5], [8.57, 4.31, 3.86], [7.94, 9.87, 3.68], [6.85, 3.79, 6.87], [8.02, 1.43, 1.33], [3.54, 1.55, 7.04], [7.58, 6.74, 1.47], [7.46, 6.64, 5.74], [0.57, 6.62, 0.47], [9.37, 9.05, 6.65], [4.34, 3.16, 4.53], [9.48, 2.66, 8.6], [1.99, 5.77, 3.78], [4.0, 5.99, 6.52], [3.4, 7.91, 9.53], [1.79, 3.9, 7.48]]}}, "density": {"method": "The volume that VASP's r²SCAN+rVV10 gave after the learned potential's quench.", "known_error": "It was 4% from the measured density (root mean square) in 45 oxide glasses and dense films.", "g_per_cm3": 3.88}, "thermal_conductivity": {"method": "Calculated by the harmonic theory of Allen and Feldman, in r²SCAN+rVV10 without spin, by our plane-wave PAW DFT code. That relaxed the cell's atoms again at its volume, to 0.003 eV/Å, and found its force constants by perturbation theory, at 500 eV and Γ. They were interpolated to 4×4×4 wavevectors, with the long-ranged forces of the Born charges. A mode's diffusivity sums its couplings to the others by the heat flux, and we gave that sum's delta function a Gaussian's standard deviation of 1.3 meV, which is four spacings of the lower half of the modes. The modes have Bose–Einstein statistics, and the structure is frozen at every temperature. Anharmonicity, the long free paths of sound waves, any electrons' heat and a film's interfaces are left out.", "known_error": "It usually reads low, and it failed its check on films. For about 55 bulk oxide glasses at room temperature, it gave a median 0.8 of the measured value, and 0.65 to 1.1 for eight in ten. About a quarter of those were measured as diffusivities, which we multiplied by our own heat capacities. For 19 oxide and nitride films the median was 0.8 too, but that range was 0.5 to 1.6, and it predicted the changes between one laboratory's films no better than assuming none. In–Zn and In–Ga–Zn oxides read 0.45 to 0.75, and no oxide of Hf or Zr could be checked. Other temperatures are nearly unchecked, and the cold values can be much lower still, as Si₃N₄'s was at 100 K.", "at_300_k_w_per_m_k": 1.19, "along_x_y_and_z_at_300_k_w_per_m_k": [1.17, 1.23, 1.19], "by_temperature_w_per_m_k": {"100 K": 0.514, "150 K": 0.771, "200 K": 0.96, "250 K": 1.1, "300 K": 1.19, "400 K": 1.32, "500 K": 1.39, "600 K": 1.43}}, "dielectric_response": {"method": "Perturbation theory in r²SCAN+rVV10 by our DFT code, on a shifted 2×2×2 mesh, with the ions' part from the harmonic modes at Γ. One soft mode can dominate that part in a cell.", "known_error": "These weren't themselves checked against measurements. In 356 oxide cells both constants were a median 2% above those of a method in VASP, whose static constant erred by about 25% against measured oxides. That one was 1.6 to 1.8 times too high for five of nine films with much La or Zr, and only 0.4 to 0.6 of the four highest measured constants, those of Nb₂O₅, SrTa₂O₆, LaLuO₃ and a bismuth borate.", "electronic_dielectric_constant": 5.45, "static_dielectric_constant": 29.9, "mean_born_charges_e": {"O": -2.61, "Si": 4.05, "Ti": 5.33}}, "run_times": ["r²SCAN+rVV10 relaxation, perturbation theory with a field and Allen–Feldman sums in our DFT code (99 atoms): 456 s on 16 vCPUs (AMD EPYC)."]}